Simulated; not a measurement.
{"formula": "Ca2YMg2", "space_group": "Cmmm", "property": "electric field gradients and quadrupole couplings", "method": {"name": "r²SCAN", "program": "dft", "known_error": "In our tests on 74 crystals, none a known magnet or with a U, 83 quadrupole couplings lay typically 10% from the measured ones, but small ones can be far off, and in four salts with nearly degenerate d orbitals Fe's Mössbauer splittings were mostly 1.6 to 3 times too large."}, "notes": ["The gradients are for atoms at rest. Vzz is the tensor's principal value of largest size. A coupling is the size of eQVzz/h, for the isotope's tabulated quadrupole moment Q (Stone, IAEA, INDC(NDS)-0833, 2021).", "The gradients are those of the magnetic state, whose order, uneven filling of the orbitals or slight distortion can give a site a gradient or an asymmetry that the structure's symmetry forbids. Where it makes a site's atoms differ, the largest is given. An NQR line leaves out the hyperfine field of that order, which would split it.", "The remaining notes are on the crystal's structure and ground state.", "r²SCAN can give a metal moments that are too large, or that the real one lacks, and can choose the wrong order."], "caution": "Some of these results are doubtful; see the notes after them.", "values": {"sites": {"Ca": {"Vzz_1e21_V_per_m2": 0.6, "asymmetry": 0.0, "isotope": "43Ca", "quadrupole_coupling_size_MHz": 0.588, "highest_NQR_line_MHz": 0.126}, "Y": {"Vzz_1e21_V_per_m2": 3.07, "asymmetry": 0.17}, "Mg": {"Vzz_1e21_V_per_m2": 0.24, "asymmetry": 0.32, "Vzz_axis": "along b", "isotope": "25Mg", "quadrupole_coupling_size_MHz": 1.16, "highest_NQR_line_MHz": 0.341}}}, "structure": {"cell": {"a": 3.949, "b": 22.303, "c": 3.726}, "sites": [["Ca", "4i", 0, 0.1762, 0], ["Y", "2a", 0, 0, 0], ["Mg", "4j", 0, 0.4168, 0.5]], "relaxed_in": "r²SCAN", "starting_structure": "a calculated one from the Alexandria database"}, "ground_state": {"method": "r²SCAN", "program": "dft", "energy_above_hull_meV_per_atom": 66, "magnetic_order": "ferromagnetic", "kind_of_order_is_decided_in_this_method": false}, "notes_on_the_results": {"notes": ["At Ca and Y, a coarser mesh of k-points may change the gradient by up to a quarter, or by 0.04 × 10²¹ V/m² where it is small.", "The remaining notes are on the crystal's structure and ground state.", "The magnetic order is undecided, since the lowest states are too close to rank with confidence."]}, "run_times": {"this_property": ["r²SCAN single point with electric field gradients, 2 runs (5 atoms, spin-polarised): 33 s (1,152 k-points) and 47 s (2,592 k-points) on 16 vCPUs (AMD EPYC)."]}}